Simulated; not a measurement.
{"formula": "Nb2Be17", "space_group": "R-3m", "property": "plasma frequency and Fermi velocity", "method": {"name": "r²SCAN", "program": "The DFT code and BoltzTraP2 26.3.1", "known_error": "In our tests on 28 metals, its plasma frequencies missed the measured ones by 13% in the median and were mostly too high, most of all in the magnets Fe and FeSn, at 1.7 and 2.6 times the measured."}, "notes": ["BoltzTraP2 interpolated the bands from 396 irreducible k-points. The sums over the Fermi surface are at 300 K, without spin–orbit coupling. The plasma frequency is Drude's, unscreened. All electrons are taken to have one mean free path λ, which isn't calculated. Correlations that make electrons heavier are left out."], "values": {"plasma_frequency_eV": 4.44, "rms_fermi_velocity_1e5_m_per_s": 5.87, "resistivity_times_mean_free_path_1e-16_ohm_m2": 15.3, "lowest_plasma_frequency_eV": 4.33, "highest_plasma_frequency_eV": 4.64, "resistivity_times_mean_free_path_along_best_axis_1e-16_ohm_m2": 14.2, "resistivity_times_mean_free_path_along_worst_axis_1e-16_ohm_m2": 15.9}, "structure": {"cell": {"a": 7.368, "c": 10.727}, "sites": [["Nb", "6c", 0, 0, 0.34], ["Be", "6c", 0, 0, 0.0989], ["Be", "9d", 0.5, 0, 0.5], ["Be", "18f", 0.2943, 0, 0], ["Be", "18h", 0.1641, 0.8359, 0.489]], "relaxed_in": "r²SCAN", "starting_structure": "a calculated one from the Materials Project"}, "ground_state": {"method": "r²SCAN", "program": "dft", "energy_above_hull_meV_per_atom": 0, "magnetic_order": "none"}, "notes_on_the_results": {"notes": ["The plasma frequency is 4.33 eV in the ab plane and 4.64 along c, with a root mean square of 4.44.", "The resistivity times λ is 15.9 × 10⁻¹⁶ Ω m² in the ab plane and 14.2 along c, with a harmonic mean of 15.3."]}, "run_times": {"this_property": ["r²SCAN single point with band energies, 5 runs (19 atoms, 7×7×7 k-mesh): from 5 s (bands at 58 k-points) to 13 s (bands at 320 k-points) on 16 vCPUs (AMD EPYC), summing to 43 s.", "BoltzTraP2, band interpolation and Boltzmann transport, 3 runs (19 atoms, 4 bands): from 4 s (58 irreducible k-points) to 7 s (396 irreducible k-points) on 4 vCPUs (Intel Xeon), summing to 16 s.", "Together these used 13 vCPU-minutes."]}}